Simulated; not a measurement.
{"material": "amorphous SiO₂/largely crystalline HfO₂ with an oxide layer of 75% Ta and 25% Ba", "family": "dipole layers between amorphous silica and largely crystalline hafnia", "design": {"dopant": "Ta", "codopant": "Ba", "share": 25}, "added_cations_1e14_per_cm2": {"Ba": 1.81, "Ta": 5.44}, "method": "Learned potentials made this structure. NEP89 quenched the two films, and PET-MAD relaxed them, and then, with every mass set to 25 u, melted the middle of the stack at 5000 K, held it at 3200 K for 4.5 ps, cooled it to 1400 K in 9 ps and then to 100 K, and relaxed it. r²SCAN at 500 eV (PAW, Γ point, dipole correction) then relaxed it for up to 12 steps, towards 0.12 eV/Å. Atoms tagged 0 stayed where the potentials put them, and those tagged 2 moved as one body. The undoped stacks' and crystalline oxides' values were calculated beforehand in the DFT code, with the same PAW files. A threshold shift is the vacuum step of a blank, which is the same stack with a layer of HfO₂, less this stack's.", "check_against_measurements": "This method missed its check: for six elements, differences between mean shifts were 0.32 V off, where 0.25 was allowed and predicting no change gives 0.44. That supports a large change's direction, and not its size. The other quantities are unchecked. No measured shift was compared for Ba.", "limits": "There is no silicon channel, gate metal or fixed charge, and the layer was put at the interface by hand. The potentials have no explicit long-range electrostatics. PET-MAD's energies favour large dipoles more than r²SCAN's do, so it probably exaggerates differences between layers. The slab's free faces can set its gap. The melt's height is fixed by an assumed volume for each oxide, which the added thickness mostly repeats.", "note": "This is one small glass. Its step scatters from glass to glass by 0.6 to 1.2 V, depending on the layer, so only the mean of many is a prediction. A state's shares are as the DFT code divides it among the atoms, and another division would give other shares.", "zero_of_the_shifts": "The blank only adds HfO₂ to HfO₂, which should shift nothing, yet its vacuum step lies 0.26 ± 0.05 V from that of the stack with no layer, for an unknown cause. So the zero of these shifts is unsure by about that much, and those from the blank were mostly more negative than the measured ones.", "threshold_shift_of_all_cells_V": {"mean": -0.51, "standard_error": 0.082, "cells": 127, "mean_from_the_stack_with_no_layer": -0.246}, "r2SCAN": {"vacuum_step_hafnia_less_silica_eV": 0.179, "slab_gap_eV": 3.857, "highest_filled_state_shares": {"Si": 0.0, "O": 0.94, "Hf": 0.04, "Ta": 0.01, "Ba": 0.0}, "lowest_empty_state_shares": {"Si": 0.01, "O": 0.35, "Hf": 0.02, "Ta": 0.62, "Ba": 0.01}, "threshold_shift_V": -0.576, "largest_force_left_eV_per_angstrom": 0.105, "dopants": {"Ba": {"effective_coordination_number": 7.14, "oxygen_bond_angstrom": 2.81, "share_of_its_oxygens_on_Si": 0.44, "share_of_its_oxygens_on_Hf": 0.44}, "Ta": {"effective_coordination_number": 5.25, "oxygen_bond_angstrom": 1.955, "share_of_its_oxygens_on_Si": 0.15, "share_of_its_oxygens_on_Hf": 0.63}}, "Si_O_Si_bridges": 44, "oxygens_on_one_Si": 8, "O_O_bonds": 0}, "structure_from_the_learned_potentials": {"cell_angstrom": [10.5, 10.5, 31.0], "elements": "Si O O Si Si Si Si O O Si Si O Si O O O O O O Si O O Si O O O O Si O Si O Si O O O O O O Si O O O Si O Si O Si Si O Si O Si Si O O Si O O O O O O O Si O Si O O O O O O O O O O Hf O O O O O O Hf Hf O Hf Hf Hf Hf O Hf O O Hf Hf Hf O O O O O O Hf Hf O O O O O O O Hf O O Hf O O O O O Hf O Hf O O O O O O O Hf O Hf O Hf Hf O O O Hf O Hf Hf Ta O Ta O O O O O Ta O Ta O Ba O O O O Ta Ta O O O O O Ba", "tags": "1110011111001010100011011001101010001010101110000111001010011011011101011112112112111111121112112111212211211121221112212111221212211211211122111111111111111111111111111", "positions_angstrom": [[0.22, 0.866, 12.977], [4.794, 5.047, 10.553], [2.69, 9.042, 11.75], [3.596, 3.694, 6.749], [5.059, 10.08, 8.569], [8.736, 4.687, 11.822], [2.101, 5.927, 12.771], [9.418, 0.362, 12.122], [10.004, 1.986, 13.878], [1.303, 8.731, 12.512], [6.963, 6.134, 8.336], [6.933, 4.547, 8.627], [9.418, 9.611, 11.095], [4.485, 0.013, 5.358], [7.795, 3.613, 10.992], [4.47, 0.942, 7.873], [1.411, 1.544, 12.084], [0.477, 1.61, 8.016], [4.698, 9.013, 7.421], [1.615, 8.083, 7.208], [3.707, 6.18, 12.762], [10.373, 5.887, 9.429], [4.222, 6.594, 6.702], [10.218, 4.189, 11.414], [8.303, 4.703, 13.368], [10.227, 4.294, 7.358], [6.672, 10.283, 8.735], [4.146, 9.708, 11.579], [3.446, 2.521, 13.55], [5.058, 1.201, 6.356], [5.768, 4.666, 13.088], [3.952, 9.093, 5.957], [9.784, 10.359, 9.734], [4.401, 7.62, 5.421], [2.312, 8.982, 5.999], [0.42, 6.954, 7.135], [1.45, 7.335, 13.288], [8.428, 6.353, 7.634], [4.377, 3.618, 9.871], [5.656, 6.439, 7.444], [4.026, 0.799, 11.817], [4.059, 3.789, 8.296], [2.969, 1.993, 12.104], [3.268, 3.018, 10.884], [7.168, 3.233, 9.534], [4.502, 2.638, 5.905], [7.608, 0.792, 7.836], [0.862, 3.185, 7.833], [8.03, 2.126, 8.708], [7.399, 7.316, 11.022], [8.868, 2.387, 18.28], [0.732, 4.843, 10.322], [9.959, 5.845, 7.874], [2.048, 3.235, 6.733], [8.012, 8.8, 11.218], [10.395, 0.1, 8.27], [6.869, 7.198, 9.521], [1.39, 3.783, 9.26], [3.802, 5.15, 6.1], [4.541, 9.565, 10.007], [5.197, 9.175, 12.686], [8.996, 0.065, 7.407], [6.105, 3.968, 17.949], [5.041, 5.659, 12.037], [0.916, 9.347, 8.009], [9.486, 2.007, 15.423], [5.703, 2.647, 9.957], [7.414, 10.266, 14.178], [6.688, 1.162, 6.52], [1.818, 5.646, 11.187], [2.917, 7.122, 7.617], [8.535, 6.209, 11.303], [3.758, 7.631, 22.238], [1.66, 3.725, 20.746], [10.097, 5.213, 20.681], [6.81, 0.297, 25.642], [10.396, 3.583, 19.169], [7.899, 2.42, 15.512], [8.74, 6.074, 24.001], [9.551, 7.72, 18.927], [9.861, 9.96, 20.834], [10.004, 4.033, 23.26], [10.13, 3.34, 16.145], [5.736, 10.163, 20.789], [2.831, 1.493, 19.902], [0.948, 8.122, 21.302], [2.504, 5.251, 19.471], [8.614, 6.297, 19.9], [0.256, 2.354, 22.327], [5.337, 5.874, 24.511], [8.99, 7.31, 21.745], [5.653, 2.357, 22.726], [2.951, 5.671, 15.961], [3.65, 9.465, 24.469], [5.221, 7.049, 21.083], [10.385, 5.963, 22.663], [7.676, 7.652, 23.295], [1.595, 1.05, 21.464], [8.907, 4.896, 18.459], [6.489, 2.613, 20.857], [6.722, 4.875, 25.485], [6.8, 7.553, 14.554], [0.442, 7.574, 23.765], [5.57, 9.916, 24.451], [5.429, 3.934, 19.869], [2.047, 10.04, 19.152], [7.484, 2.74, 23.552], [6.219, 6.18, 22.722], [7.198, 0.014, 19.516], [4.059, 5.249, 20.912], [2.062, 2.537, 23.386], [1.185, 1.947, 18.654], [2.814, 0.608, 23.214], [6.135, 7.944, 24.621], [3.686, 3.373, 18.836], [8.932, 0.787, 19.548], [4.049, 2.686, 21.352], [6.455, 0.329, 22.834], [4.696, 4.16, 23.488], [6.543, 8.486, 21.681], [3.583, 6.605, 25.013], [2.973, 4.098, 22.477], [3.993, 5.767, 18.251], [1.13, 4.636, 15.656], [8.618, 9.331, 23.912], [9.962, 0.865, 23.356], [0.446, 6.432, 16.066], [8.974, 2.461, 25.591], [5.466, 5.294, 15.635], [1.91, 5.7, 22.979], [4.53, 1.351, 24.038], [2.073, 7.194, 17.04], [8.055, 5.396, 15.892], [8.252, 0.989, 24.472], [4.998, 2.754, 15.969], [10.31, 9.28, 22.697], [8.376, 4.116, 24.686], [5.044, 8.582, 19.528], [9.626, 2.374, 20.706], [4.61, 0.614, 19.229], [2.533, 7.732, 23.769], [1.528, 9.664, 23.517], [7.894, 3.746, 17.097], [1.159, 0.403, 17.167], [4.228, 4.381, 16.835], [1.691, 1.186, 15.335], [3.499, 1.688, 15.353], [3.742, 8.299, 16.974], [9.827, 0.614, 16.124], [6.127, 6.882, 11.935], [4.686, 0.33, 14.613], [0.857, 9.938, 13.514], [0.609, 8.808, 19.599], [3.967, 0.106, 21.668], [4.635, 9.643, 17.831], [1.498, 4.779, 13.705], [6.53, 2.125, 13.244], [0.113, 8.572, 11.426], [2.666, 3.309, 16.274], [10.055, 10.161, 18.386], [1.787, 7.183, 19.055], [6.878, 5.68, 14.496], [5.939, 9.386, 14.512], [6.611, 5.765, 20.06], [1.217, 4.714, 18.077], [1.126, 8.925, 16.81], [6.037, 9.543, 16.575], [3.404, 0.475, 17.006], [9.123, 8.474, 16.304]]}, "structure_after_r2SCAN": {"cell_angstrom": [10.5, 10.5, 31.0], "elements": "Si O O Si Si Si Si O O Si Si O Si O O O O O O Si O O Si O O O O Si O Si O Si O O O O O O Si O O O Si O Si O Si Si O Si O Si Si O O Si O O O O O O O Si O Si O O O O O O O O O O Hf O O O O O O Hf Hf O Hf Hf Hf Hf O Hf O O Hf Hf Hf O O O O O O Hf Hf O O O O O O O Hf O O Hf O O O O O Hf O Hf O O O O O O O Hf O Hf O Hf Hf O O O Hf O Hf Hf Ta O Ta O O O O O Ta O Ta O Ba O O O O Ta Ta O O O O O Ba", "tags": "1110011111001010100011011001101010001010101110000111001010011011011101011112112112111111121112112111212211211121221112212111221212211211211122111111111111111111111111111", "positions_angstrom": [[0.358, 0.844, 13.015], [4.869, 5.028, 10.587], [2.852, 9.034, 11.872], [3.596, 3.694, 6.749], [5.059, 10.08, 8.569], [8.784, 4.663, 11.83], [2.171, 5.907, 12.764], [9.563, 0.375, 12.13], [10.157, 1.963, 13.924], [1.421, 8.725, 12.53], [6.963, 6.134, 8.336], [6.933, 4.547, 8.627], [9.528, 9.62, 11.112], [4.485, 0.013, 5.358], [7.833, 3.619, 10.974], [4.47, 0.942, 7.873], [1.562, 1.506, 12.141], [0.477, 1.61, 8.016], [4.698, 9.013, 7.421], [1.615, 8.083, 7.208], [3.769, 6.177, 12.754], [10.381, 5.886, 9.431], [4.222, 6.594, 6.702], [10.263, 4.174, 11.408], [8.421, 4.599, 13.387], [10.227, 4.294, 7.358], [6.672, 10.283, 8.735], [4.289, 9.722, 11.618], [3.639, 2.553, 13.538], [5.058, 1.201, 6.356], [5.903, 4.749, 13.131], [3.952, 9.093, 5.957], [9.798, 10.371, 9.732], [4.401, 7.62, 5.421], [2.312, 8.982, 5.999], [0.42, 6.954, 7.135], [1.487, 7.302, 13.266], [8.428, 6.353, 7.634], [4.411, 3.625, 9.876], [5.656, 6.439, 7.444], [4.156, 0.816, 11.794], [4.059, 3.789, 8.296], [3.107, 1.998, 12.121], [3.296, 3.02, 10.875], [7.179, 3.236, 9.535], [4.502, 2.638, 5.905], [7.608, 0.792, 7.836], [0.862, 3.185, 7.833], [8.03, 2.126, 8.708], [7.457, 7.328, 11.029], [9.195, 2.475, 18.314], [0.759, 4.849, 10.322], [9.959, 5.845, 7.874], [2.048, 3.235, 6.733], [8.135, 8.786, 11.235], [10.395, 0.1, 8.27], [6.937, 7.201, 9.52], [1.39, 3.783, 9.26], [3.802, 5.15, 6.1], [4.574, 9.546, 10.013], [5.392, 9.237, 12.696], [8.996, 0.065, 7.407], [6.391, 4.038, 17.968], [5.128, 5.681, 12.063], [0.916, 9.347, 8.009], [9.742, 2.031, 15.494], [5.721, 2.637, 9.932], [7.669, 10.296, 14.132], [6.688, 1.162, 6.52], [1.858, 5.639, 11.179], [2.917, 7.122, 7.617], [8.561, 6.198, 11.362], [4.12, 7.759, 22.254], [2.009, 3.805, 20.79], [10.456, 5.3, 20.692], [7.172, 0.411, 25.664], [10.712, 3.662, 19.196], [8.16, 2.432, 15.626], [9.102, 6.188, 24.024], [9.885, 7.788, 18.959], [10.235, 10.045, 20.854], [10.366, 4.147, 23.282], [10.404, 3.387, 16.151], [6.1, 10.275, 20.818], [3.172, 1.573, 19.944], [1.294, 8.196, 21.344], [2.804, 5.338, 19.521], [8.963, 6.377, 19.929], [0.612, 2.473, 22.362], [5.7, 5.988, 24.533], [9.329, 7.394, 21.759], [6.017, 2.481, 22.761], [3.262, 5.668, 15.914], [4.012, 9.579, 24.492], [5.581, 7.158, 21.113], [10.744, 6.083, 22.691], [8.038, 7.766, 23.318], [1.953, 1.154, 21.5], [9.224, 4.98, 18.478], [6.872, 2.764, 20.901], [7.084, 4.989, 25.507], [7.043, 7.596, 14.525], [0.804, 7.688, 23.788], [5.932, 10.03, 24.473], [5.783, 4.038, 19.908], [2.418, 10.107, 19.206], [7.846, 2.854, 23.574], [6.571, 6.295, 22.736], [7.567, 0.143, 19.568], [4.393, 5.373, 20.908], [2.424, 2.651, 23.408], [1.512, 2.003, 18.688], [3.176, 0.722, 23.236], [6.498, 8.058, 24.644], [4.016, 3.516, 18.841], [9.319, 0.863, 19.562], [4.417, 2.816, 21.355], [6.817, 0.443, 22.856], [5.058, 4.274, 23.51], [6.893, 8.605, 21.705], [3.945, 6.719, 25.036], [3.334, 4.212, 22.505], [4.172, 5.92, 18.187], [1.409, 4.685, 15.716], [8.98, 9.445, 23.935], [10.324, 0.979, 23.379], [0.819, 6.502, 16.134], [9.337, 2.575, 25.613], [5.75, 5.394, 15.73], [2.273, 5.814, 23.001], [4.892, 1.465, 24.06], [2.509, 7.224, 17.076], [8.34, 5.441, 15.87], [8.614, 1.103, 24.494], [5.27, 2.859, 15.89], [10.674, 9.398, 22.731], [8.738, 4.23, 24.709], [5.418, 8.692, 19.535], [9.994, 2.443, 20.733], [4.965, 0.724, 19.232], [2.895, 7.846, 23.791], [1.891, 9.778, 23.54], [8.194, 3.834, 17.136], [1.498, 0.45, 17.197], [4.481, 4.395, 16.879], [1.968, 1.192, 15.322], [3.761, 1.733, 15.347], [4.122, 8.404, 16.961], [10.136, 0.656, 16.198], [6.146, 6.947, 11.897], [4.979, 0.407, 14.618], [0.937, 9.896, 13.562], [0.969, 8.871, 19.623], [4.332, 0.25, 21.676], [5.001, 9.75, 17.849], [1.629, 4.761, 13.734], [6.784, 2.191, 13.368], [0.272, 8.625, 11.388], [2.926, 3.316, 16.334], [10.422, 10.2, 18.416], [2.101, 7.259, 19.082], [7.086, 5.723, 14.528], [6.201, 9.433, 14.514], [6.942, 5.851, 20.073], [1.538, 4.774, 18.106], [1.525, 8.966, 16.879], [6.384, 9.666, 16.57], [3.731, 0.558, 17.014], [9.528, 8.469, 16.303]]}, "run_times": ["melt and quench of 2 cells with the learned potential PET-MAD, 64 runs (169 atoms): 2,035 to 5,130 s each on 4 vCPUs (AMD EPYC, Intel Xeon).", "r²SCAN relaxation, 128 runs (169 atoms): 124 to 1,449 s each on 16 vCPUs (AMD EPYC, Intel Xeon).", "HSE06 single point, 4 runs (169 atoms): 440 to 736 s each on 16 vCPUs (AMD EPYC, Intel Xeon)."]}